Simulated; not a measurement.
{"formula": "BaSn2F10", "space_group": "C2/c", "property": "Mössbauer parameters", "of": {"nucleus": "119Sn"}, "method": {"name": "r²SCAN", "program": "dft", "known_error": "In our tests its isomer shifts missed 27 measured ones by 0.12 mm/s on average, and its splittings were typically a quarter off, and too large for tin(II)."}, "notes": ["The parameters are for atoms at rest. Velocities are for the γ ray of 23.87 keV. The splitting has the sign of eQVzz, for the excited level's tabulated quadrupole moment Q of −132 mb (Stone, IAEA, INDC(NDS)-0833, 2021).", "The isomer shift is against CaSnO₃ or SnO₂, from the density at the nucleus by a straight line that is fitted to the measured shifts of 27 sites. How well it ranks similar crystals hasn't been tested.", "Spin–orbit coupling is left out, which can move the gradients at and beside Sn. In our tests it moved some heavy elements' by next to nothing, and Bi's in Bi₂Se₃ by over half.", "The remaining notes are on the crystal's structure and ground state.", "The gap of a halide in r²SCAN is typically 25 to 35% too narrow, by our tests."], "caution": "The crystal's structure or ground state is in some doubt; see the notes after the results.", "values": {"sites": {"Sn": {"isomer_shift_mm_per_s": -0.26, "quadrupole_splitting_mm_per_s": 0.75, "Vzz_1e21_V_per_m2": -8.36, "asymmetry": 0.73, "Vzz_axis": "at 89° to its shortest bond (to F)"}}}, "structure": {"cell": {"a": 14.155, "b": 5.079, "c": 11.171, "beta": 112.46}, "sites": [["Ba", "4e", 0, -0.0512, 0.25], ["Sn", "8f", 0.176, 0.4766, 0.6155], ["F", "8f", 0.0953, 0.154, 0.5707], ["F", "8f", 0.1195, 0.3533, 0.9488], ["F", "8f", 0.0715, 0.3936, 0.1757], ["F", "8f", 0.1949, 0.1256, 0.3934], ["F", "8f", 0.241, 0.3066, 0.7981]], "relaxed_in": "r²SCAN", "starting_structure": "a calculated one from the Open Quantum Materials Database"}, "ground_state": {"method": "r²SCAN", "program": "dft", "energy_above_hull_meV_per_atom": 2, "magnetic_order": "none"}, "notes_on_the_results": {"notes": ["By Löwdin's projections, Sn's valence shell holds 0.71 s and 1.20 p electrons, of which the p orbital along the axis of Vzz holds 0.41 electrons, and the two across it 0.40 each on average. These counts move charge from anions to cations, so they compare only between sites with like neighbours, and to about 0.03 electron. In our tests an imbalance of under 0.2 electron followed the gradient poorly. In a few test crystals an s electron was worth about +3.6 mm/s of shift, and a p electron −0.4.", "The remaining notes are on the crystal's structure and ground state.", "The crystal's relaxation moved far from the starting structure."]}, "run_times": {"this_property": ["r²SCAN single point with electric field gradients (26 atoms, 120 k-points): 11 s on 16 vCPUs (AMD EPYC).", "r²SCAN single point (26 atoms, 120 k-points): 16 s on 16 vCPUs (AMD EPYC).", "Together these used 7.2 vCPU-minutes."]}}